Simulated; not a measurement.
{"material": "amorphous As₁₃Se₄₈Te₃₉", "nominal_atomic_percent": {"As": 13.0, "Se": 48.0, "Te": 39.0}, "how_its_cells_were_made": "A learned potential (a NEP) cooled 6 melts of about 100 atoms (starting temperature 1200 K) at 0.7 K/ps, under 0.3 GPa, and another, PET-MAD, annealed them. VASP, in r²SCAN+rVV10 without spin, then relaxed each glass's atoms and volume at 0 K. The melts were cooled under a load, which was chosen to bring six trial glasses near their measured densities. So fast a quench leaves more disorder than a real glass has, and the composition may really crystallise or unmix.", "cell": "Number 4 of 6. One cell's values scatter about the glass's.", "atoms_in_the_cell": {"As": 14, "Se": 49, "Te": 40}, "structure": {"method": "A learned potential's quench, last relaxed in r²SCAN+rVV10 by our DFT code.", "cubic_cell_side_angstrom": 14.974, "positions_angstrom": {"As": [[5.82, 10.87, 13.93], [11.43, 2.05, 8.48], [13.27, 4.19, 13.66], [13.53, 10.22, 9.11], [10.87, 13.52, 0.86], [12.26, 10.86, 14.35], [9.97, 11.35, 14.97], [8.14, 6.9, 7.66], [11.17, 7.63, 9.31], [14.39, 0.5, 1.16], [3.49, 12.05, 6.56], [0.24, 5.99, 0.74], [3.27, 1.63, 11.12], [7.99, 4.1, 3.92]], "Se": [[6.4, 5.23, 8.15], [2.2, 14.49, 10.31], [7.65, 2.17, 2.5], [4.28, 12.84, 13.84], [10.06, 9.89, 1.88], [5.0, 3.06, 5.39], [10.31, 6.78, 2.61], [0.66, 2.04, 14.66], [9.82, 0.29, 9.13], [10.32, 4.51, 3.14], [11.86, 2.25, 14.3], [2.89, 14.3, 5.94], [3.78, 9.53, 14.37], [14.55, 11.51, 7.33], [7.9, 7.89, 13.32], [12.86, 5.62, 0.55], [11.67, 5.27, 12.18], [14.87, 6.93, 10.6], [7.72, 6.65, 11.24], [6.65, 5.6, 2.56], [8.61, 3.4, 13.3], [11.31, 11.24, 9.14], [2.76, 4.32, 2.42], [10.06, 12.05, 4.02], [11.73, 9.35, 12.52], [13.1, 8.14, 7.92], [0.49, 8.0, 14.37], [13.88, 12.94, 11.02], [12.55, 1.96, 1.6], [9.14, 14.96, 14.92], [7.77, 7.1, 5.3], [14.12, 4.84, 9.73], [13.34, 1.57, 9.81], [12.31, 13.33, 13.88], [6.08, 13.23, 8.47], [11.22, 0.78, 4.85], [2.26, 11.48, 8.59], [3.48, 1.72, 8.75], [3.61, 4.59, 11.11], [5.27, 6.01, 14.17], [14.39, 4.59, 3.84], [1.91, 10.67, 5.26], [0.3, 6.77, 3.08], [12.72, 1.13, 6.6], [2.26, 10.74, 11.79], [5.56, 0.84, 11.47], [10.23, 5.74, 8.13], [0.41, 0.86, 3.31], [6.52, 11.24, 1.22]], "Te": [[4.5, 7.69, 1.04], [5.93, 9.68, 10.18], [0.18, 4.73, 7.4], [9.25, 9.66, 12.06], [6.29, 3.91, 0.68], [10.19, 8.06, 4.84], [2.63, 7.58, 8.71], [13.93, 14.08, 8.78], [12.4, 11.64, 5.37], [13.21, 9.12, 4.65], [4.29, 11.96, 10.2], [3.13, 4.47, 8.66], [12.82, 5.17, 5.72], [6.02, 11.84, 4.51], [3.75, 8.13, 11.27], [7.28, 11.58, 6.95], [7.61, 3.15, 8.97], [6.69, 4.38, 11.88], [4.95, 8.3, 7.29], [5.34, 0.19, 13.94], [3.65, 7.14, 5.08], [14.31, 12.25, 1.71], [14.47, 9.56, 2.14], [8.26, 1.98, 6.54], [10.51, 3.11, 11.59], [7.05, 14.4, 3.85], [9.72, 9.5, 8.11], [1.0, 13.35, 3.91], [2.51, 3.34, 4.75], [7.59, 8.95, 1.64], [4.66, 0.18, 2.4], [2.99, 13.08, 1.87], [1.52, 6.34, 12.57], [10.89, 14.27, 11.33], [8.53, 13.89, 12.69], [1.24, 13.17, 12.29], [2.99, 2.54, 0.57], [3.61, 9.51, 3.71], [5.71, 0.73, 6.21], [9.76, 13.81, 5.84]]}}, "density": {"method": "The volume that VASP's r²SCAN+rVV10 gave after the learned potential's quench.", "known_error": "It was about 4% under the measured density in 32 chalcogenide glasses and films.", "g_per_cm3": 4.96}, "thermal_conductivity": {"method": "Calculated by the harmonic theory of Allen and Feldman, in r²SCAN+rVV10 without spin, by our plane-wave PAW DFT code. That relaxed the cell's atoms again at its volume, to 0.003 eV/Å, and found its force constants by perturbation theory, at 300 eV and Γ. They were interpolated to 4×4×4 wavevectors, with the long-ranged forces of the Born charges. A mode's diffusivity sums its couplings to the others by the heat flux, and we gave that sum's delta function a Gaussian's standard deviation of 0.3 meV, which is four spacings of the lower half of the modes. The modes have Bose–Einstein statistics, and the structure is frozen at every temperature. Anharmonicity, the long free paths of sound waves, any electrons' heat and a film's interfaces are left out.", "known_error": "It usually reads low, and it failed its check on changes. For about 35 chalcogenide glasses and films at room temperature, it gave a median of about 0.75 of the measured value, and 0.6 to 1.15 for eight in ten. Most bulk selenides read about 0.7, as did Ge₂Sb₂Te₅, the best-measured film, while one laboratory's films and two Te-rich glasses mostly read high. It followed the changes among bulk Ge–Ga–Se glasses, but among like tellurides it did worse than assuming none. Other temperatures are unchecked, and many such glasses soften or crystallise below 600 K.", "cautions": ["Some of these results are doubtful; see the notes after them."], "at_300_k_w_per_m_k": 0.14, "along_x_y_and_z_at_300_k_w_per_m_k": [0.126, 0.147, 0.147], "by_temperature_w_per_m_k": {"100 K": 0.132, "150 K": 0.137, "200 K": 0.139, "250 K": 0.14, "300 K": 0.14, "400 K": 0.141, "500 K": 0.141, "600 K": 0.141}, "notes_on_the_results": {"cautions": ["In this cell, some interpolated modes away from Γ are imaginary, and are left out."]}}, "dielectric_response": {"method": "Perturbation theory in r²SCAN+rVV10 by our DFT code, on one shifted k-point, with the ions' part from the harmonic modes at Γ. One soft mode can dominate that part in a cell.", "known_error": "These weren't checked against measurements, and defect levels in a quenched cell's gap can inflate them. In 99 chalcogenide cells the electronic constant was a median 6% above that of a method in VASP, and the static one 9%. In this cell, the program warned that the k-points may be too few for this response.", "electronic_dielectric_constant": 13.5, "static_dielectric_constant": 30.1, "mean_born_charges_e": {"As": 1.64, "Se": -1.09, "Te": 0.76}}, "run_times": ["r²SCAN+rVV10 relaxation, perturbation theory with a field and Allen–Feldman sums in our DFT code (103 atoms): 3,506 s on 16 vCPUs (AMD EPYC)."]}